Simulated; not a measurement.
{"formula": "PbS", "space_group": "Fm-3m", "property": "point defect", "of": {"defect": "P on S's site"}, "method": {"name": "HSE06 supercell at one k-point, with the atoms relaxed from where r²SCAN+rVV10 left them after a search in PBEsol, and corrected for its size, with r²SCAN+rVV10's changes of energy in a larger supercell of 128 atoms", "program": "VASP 6.6.1, with our DFT code for the band gap and the permittivities, and pydefect 0.10.1 for the correction", "known_error": "Only two deep acceptors' levels were checked, which were 0.06 and 0.13 eV deeper than measured; those tests had no larger supercell and no relaxation in the hybrid."}, "notes": ["Charges from +1 to −1 were calculated, in a supercell of 54 atoms whose images lie 12.6 Å apart. There, at one mean-value k-point, away from Γ, VASP relaxed eight defect structures with PBEsol, and then, with r²SCAN+rVV10, the best at each charge that the defect held. A relaxation stops, often at its first step in the second functional, once it is predicted to gain under 4 meV more in the first or 8 meV in the second, and that gain is counted. One that runs out of steps may have up to 50 meV left. The size correction (after Kumagai and Oba) uses a static permittivity of over 200.", "Only the nearest neighbours are listed, so longer bonds may be left out.", "A shallow level's depth isn't the hybrid's own, since the model takes its mass and permittivity from the study in r²SCAN.", "The remaining notes are on the crystal's structure and ground state.", "The ground state's two gaps alone don't show whether spin–orbit coupling has inverted the bands.", "Without spin–orbit coupling, the gap in r²SCAN+rVV10 of a compound of Pb, Bi or Po can be far wider than the real one, as it is in PbTe and Bi₂Te₃.", "With spin–orbit coupling a gap in r²SCAN+rVV10 is usually too narrow, unless the bands are inverted, so it needn't be nearer the real one than the gap without."], "caution": "Some of these results are doubtful; see the notes after them.", "structure": {"cell": {"a": 5.941}, "sites": [["Pb", "4a", 0, 0, 0], ["S", "4b", 0.5, 0.5, 0.5]], "relaxed_in": "r²SCAN+rVV10", "starting_structure": "a measured one from the Crystallography Open Database"}, "values": {"host_band_gap_eV": 0.81, "stable_charges": [0, -1], "transition_levels": [{"charges": "0/-1", "above_valence_band_eV": 0.0, "below_conduction_band_eV": 0.81, "kind": "shallow acceptor"}]}, "ground_state": {"method": "r²SCAN+rVV10", "program": "our DFT code", "energy_above_hull_meV_per_atom": 0, "magnetic_order": "none"}, "notes_on_the_results": {"notes": ["VASP then relaxed the perfect cell and three of the defect's structures in HSE06, on the same lattice but without dispersion forces. The perfect cell's atoms hardly moved. The valence-band top is the perfect cell's highest level, moved by r²SCAN's step from its k-point to the true top, and the gap of 0.8 eV is HSE06's by our DFT code. These values leave out spin–orbit coupling, which narrows the ground state's gap by 0.48 eV.", "With r²SCAN+rVV10, VASP also relaxed the states that are stable or nearly so in a larger supercell, of 128 atoms whose images lie 16.8 Å apart, and corrected them likewise. That changed their energies by −0.03 eV at −1. HSE06 wasn't run in that cell, and its energies at those charges are given the same changes.", "As the Fermi level rises through the gap, the defect's charge goes from 0 to −1. (0/−1) is shallow: no deeper state of its hole was found, and a hydrogen-like model with a calculated band mass of 0.16 free-electron masses binds it by under 0.01 eV. No positive state was found to be stable in the gap (though the crossing (+1/−1) lies only 0.21 eV inside the valence band).", "Counting from the valence-band top, the study from r²SCAN+rVV10's energies, in the same gap, has (0/−1) shallow, under 0.01 eV from the valence-band top by a hydrogen-like model.", "At a charge of −1, it has 6 Pb at 2.86 to 2.89 Å, where S had 6 Pb at 2.97 Å.", "At a charge of +1 it can rearrange, but the best such structure that was found misses being stable by 0.42 eV where it comes nearest: it has 1 S at 2.18 Å and 4 Pb at 2.75 to 2.97 Å, where S had 6 Pb at 2.97 Å, and lies 0.9 Å off the site, and one S atom has moved 1.1 Å towards the defect's site.", "In HSE06 some of the charge is in a band at a charge of 0, so that state is left out.", "The defect's own relaxation in HSE06 gained 0.03 eV at +1 and 0.01 eV at −1.", "These further numbers aren't settled. A state at a charge of 0 isn't counted, since some of the charge is in a band. If it is counted, then by HSE06's own states, at +1, 0 and −1, (0/−1) lies 0.05 eV inside the valence band. The energy of so spread a hole depends on the cell. At its one k-point, the perfect crystal's highest filled level lies 0.35 eV below the valence-band top, and the hole gains up to 0.09 eV by exchange with itself."]}, "run_times": {"this_property": ["Our DFT code, r²SCAN single point, 2 runs (2 atoms): 3 s (6×6×6 k-mesh) and 3 s (9×9×9 k-mesh) on 4 vCPUs.", "Our DFT code, r²SCAN single point with band energies, 3 runs (2 atoms): from 2 s (432 k-points, bands at 12 k-points) to 4 s (7×7×7 k-mesh, bands at 4 k-points) on 4 vCPUs (AMD EPYC), summing to 10 s.", "Our DFT code, HSE06 single point with band energies (2 atoms, 7×7×7 k-mesh, bands at 1 k-point): 10 s on 16 vCPUs (AMD EPYC).", "Our DFT code, r²SCAN DFPT Γ-point phonons, permittivity and Born charges with their ground state (2 atoms, 9×9×9 k-mesh, 9×9×9 k-mesh for the density and further k-points of its own for the field's response): 24 s on 4 vCPUs (AMD EPYC).", "Our DFT code, r²SCAN DFPT Γ-point phonons with their ground state (2 atoms, 14×14×14 k-mesh): 8 s on 16 vCPUs (AMD EPYC).", "pydefect, finite-size charge corrections, 10 runs: 1 to 3 s each on 4 vCPUs, summing to 17 s.", "Its runs, timed or not, include those on the perfect crystal, and the semilocal search for the defect's structures."]}}